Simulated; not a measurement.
{"material": "amorphous As₂₅Sb₅Se₄₁.₃Te₂₈.₇", "family": "chalcogenide glasses", "design": {"Ge": 0, "As": 25, "Sb": 5, "Si": 0, "Ga": 0, "chalcogens": {"Se": 59, "Te": 41}}, "nominal_atomic_percent": {"As": 25, "Sb": 5, "Se": 41.3, "Te": 28.7}, "method": "One small cell of this glass, which a learned potential quenched from the melt. r²SCAN-D3 in the DFT code relaxed the atoms without spin, in a cell whose volume the potential had set, and HSE06 was run on the result. A gap lies between a cell's highest filled and lowest empty levels at Γ. The gap without tail states leaves about four orbitals per hundred atoms out of each band. The formation energy is from the elements' crystals, with no correction. The quench is many orders of magnitude faster than any real melt's, and the glass has no hydrogen or pores, so a deposited film may be denser or lighter. This composition may crystallise or unmix when it is really melted. In tests r²SCAN-D3 lowered the potential's resting cells by 20 to 75 meV/atom, so the potential's structures are approximate. No glass with Sb and without Ge was compared with measurements. In such selenides this potential has given Sb four Se at 2.72 Å, where measured Ge–Ga–Sb–Se glasses have three at 2.58 Å, so this network may be its artefact.", "check_against_measurements": "None of these values has been checked against measurements.", "atoms_in_the_cell": {"As": 20, "Sb": 4, "Se": 33, "Te": 23}, "shows_crystalline_order": false, "formation_energy_ev_per_atom": 0.011, "r2scan_gap_ev": 0.507, "r2scan_gap_without_tail_states_ev": 1.313, "hse06_gap_ev": 0.912, "hse06_gap_without_tail_states_ev": 1.733, "relaxation": {"converged": true, "steps": 26, "energy_change_ev": -3.27, "largest_force_left_ev_per_angstrom": 0.064}, "structure_from_the_learned_potential": {"cubic_cell_side_angstrom": 13.695, "positions_angstrom": {"As": [[9.266, 11.801, 4.201], [8.603, 8.421, 13.13], [2.948, 8.201, 3.34], [10.367, 6.357, 6.792], [9.762, 4.005, 7.476], [0.013, 4.046, 10.104], [3.295, 3.189, 9.794], [7.665, 13.227, 0.781], [8.213, 6.746, 9.799], [3.398, 9.486, 5.429], [0.305, 6.983, 7.828], [8.206, 1.195, 5.8], [9.022, 9.6, 7.009], [11.483, 2.128, 8.492], [4.084, 1.157, 7.087], [10.374, 13.582, 8.496], [4.183, 13.018, 13.203], [9.494, 10.556, 12.111], [2.439, 4.783, 2.614], [5.822, 8.974, 5.089]], "Sb": [[1.679, 9.252, 10.72], [0.086, 6.435, 0.213], [5.356, 3.257, 4.396], [11.855, 10.039, 9.18]], "Se": [[13.186, 1.276, 2.855], [0.2, 4.395, 1.819], [1.264, 6.17, 9.873], [12.967, 9.589, 11.659], [2.225, 6.234, 4.588], [13.482, 8.201, 2.169], [5.517, 0.621, 1.033], [5.323, 7.662, 3.124], [2.256, 1.345, 8.671], [6.138, 0.784, 4.623], [12.411, 12.652, 9.339], [12.196, 4.538, 11.858], [1.693, 3.134, 11.595], [2.044, 9.805, 13.645], [7.982, 11.676, 6.292], [9.576, 0.476, 3.939], [9.158, 0.23, 10.577], [3.006, 11.551, 10.243], [11.73, 6.804, 8.741], [4.722, 3.472, 6.915], [6.242, 6.2, 11.07], [12.551, 1.733, 6.355], [11.246, 10.112, 6.493], [8.554, 3.571, 5.409], [6.178, 4.737, 1.074], [5.942, 7.158, 6.691], [3.529, 11.718, 4.552], [9.764, 6.9, 11.689], [9.158, 10.185, 9.652], [8.215, 4.364, 9.254], [0.78, 9.397, 8.115], [2.11, 0.262, 0.361], [12.205, 12.72, 13.516]], "Te": [[9.946, 8.351, 3.746], [13.403, 12.499, 3.406], [4.188, 10.702, 0.875], [4.013, 4.171, 13.411], [4.315, 7.969, 8.516], [0.602, 13.223, 12.136], [2.88, 6.832, 13.441], [4.866, 10.693, 8.723], [8.341, 6.406, 2.609], [6.051, 0.413, 8.772], [1.381, 12.672, 5.586], [10.639, 2.235, 11.461], [10.125, 4.488, 1.595], [11.998, 5.503, 4.892], [5.359, 1.955, 10.941], [7.278, 11.255, 2.493], [7.194, 11.8, 12.278], [11.241, 9.171, 1.418], [0.155, 3.948, 6.239], [2.767, 2.394, 3.633], [6.031, 8.4, 12.343], [11.588, 1.335, 0.735], [8.167, 3.524, 13.582]]}}, "structure_relaxed_by_dft": {"cubic_cell_side_angstrom": 13.695, "positions_angstrom": {"As": [[9.229, 11.616, 4.29], [8.428, 8.687, 12.84], [2.909, 7.978, 3.369], [10.205, 6.18, 6.655], [9.787, 3.847, 7.64], [13.693, 4.228, 9.828], [3.262, 3.398, 9.978], [7.889, 13.223, 0.543], [8.194, 6.531, 9.627], [3.626, 9.602, 5.143], [0.047, 7.205, 7.656], [8.155, 0.985, 5.951], [8.887, 9.839, 7.088], [11.624, 2.208, 8.412], [3.953, 1.57, 7.033], [10.579, 0.035, 9.08], [4.345, 12.639, 13.326], [9.189, 10.53, 11.266], [2.516, 4.803, 2.772], [5.952, 8.889, 4.632]], "Sb": [[2.156, 9.472, 10.99], [0.155, 6.533, 0.396], [5.496, 3.542, 4.602], [12.144, 10.35, 9.322]], "Se": [[13.297, 0.735, 2.912], [0.274, 4.434, 1.96], [1.058, 6.4, 9.719], [13.363, 9.578, 11.618], [2.272, 6.144, 4.825], [13.674, 8.446, 2.195], [5.715, 0.453, 0.916], [5.173, 7.163, 3.093], [2.107, 1.873, 8.53], [6.104, 1.002, 4.683], [12.825, 12.908, 9.456], [11.81, 4.81, 11.22], [1.414, 3.3, 11.576], [2.353, 9.821, 13.585], [7.444, 11.502, 5.935], [9.522, 0.281, 4.075], [9.842, 0.974, 11.196], [2.6, 11.868, 10.057], [11.418, 7.155, 8.449], [4.897, 3.778, 7.149], [6.181, 6.097, 10.783], [12.461, 1.671, 6.288], [10.855, 11.084, 6.755], [8.742, 3.301, 5.548], [6.116, 4.075, 1.1], [6.136, 7.835, 6.861], [3.491, 11.656, 3.889], [9.591, 7.042, 11.634], [7.882, 9.836, 9.366], [8.4, 4.079, 9.541], [0.524, 9.56, 7.902], [2.413, 13.584, 0.71], [12.647, 11.995, 13.544]], "Te": [[9.801, 8.083, 3.705], [13.255, 12.257, 4.329], [4.846, 10.304, 0.891], [3.951, 4.045, 13.438], [3.934, 8.069, 8.093], [0.739, 13.457, 12.463], [2.99, 6.862, 13.481], [4.447, 10.986, 8.444], [8.169, 6.321, 2.37], [5.626, 0.336, 8.726], [1.866, 12.593, 5.661], [11.472, 2.576, 12.414], [9.484, 3.836, 2.146], [11.945, 5.545, 4.768], [5.022, 1.743, 11.072], [7.716, 10.971, 1.946], [7.337, 12.315, 11.802], [11.338, 9.296, 1.716], [0.018, 3.905, 6.067], [3.013, 2.454, 3.799], [5.881, 8.285, 12.152], [11.463, 0.051, 1.326], [8.354, 3.424, 13.387]]}}, "run_times": ["a learned potential's quench at 0.5 K/ps in LAMMPS, 4 melts to a run, 4 runs (400 to 401 atoms): 5,746 to 7,289 s each on 4 vCPUs (AMD EPYC).", "a learned potential's quench of 6 small cells in LAMMPS (80 atoms): 158 s on 4 vCPUs (AMD EPYC).", "r²SCAN-D3 relaxation, 6 runs (80 atoms): 323 to 814 s each on 16 vCPUs (AMD EPYC, Intel Xeon).", "r²SCAN-D3 single point, 6 runs (80 atoms): 10 to 43 s each on 16 vCPUs (AMD EPYC, Intel Xeon).", "HSE06 single point, 6 runs (80 atoms): 30 to 77 s each on 16 vCPUs (AMD EPYC, Intel Xeon)."]}